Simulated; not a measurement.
{"formula": "Co6O5F7", "space_group": "P1", "property": "magnetic ground state among collinear orders", "method": {"name": "r²SCAN+U (U = 2.3 eV on Co)", "program": "dft", "known_error": "On oxides and halides with a U in our tests, it told rightly whether a magnet has a net moment or is an antiferromagnet in 158 of 184, missed measured ordered moments by 0.3 μB on average, and gave an order to 10 of 11 that really have none. Its competing phases and elements may have used any of our builds. Put on one zero, their energies agreed within 0.13 meV per atom in nine of ten, but about one magnetic run in fifty ended in another state."}, "notes": ["The moments are spins alone, and a site's is that within a sphere whose radius is about 0.4 of its atom's shortest bond.", "A label such as Co1 counts that element's sites, in the structure's order.", "In our tests on five chlorides and bromides, the gap in r²SCAN with a U was up to 1.5 eV too narrow. We have tested no fluoride, whose gap may be several eV too narrow."], "caution": "Some of these results are doubtful; see the notes after them.", "values": {"magnetic_order": "ferrimagnetic", "kind_of_order_is_decided_in_this_method": false, "net_moment_μB_per_formula_unit": 1.0, "magnetisation_T": 0.062, "list_of_orders": [{"order": "the ground state's order (spins opposed in none of the Co1–Co5 pairs at 2.99 Å, none of the Co4–Co6 pairs at 3.00 Å, none of the Co2–Co4 pairs at 3.09 Å, none of the Co1–Co3 pairs at 3.09 Å, all of the Co5–Co6 pairs at 3.24 Å, all of the Co3–Co6 pairs at 3.39 Å, all of the Co3–Co4 pairs at 3.43 Å and all at 3.54 Å)", "energy_meV_per_magnetic_atom": -73}, {"order": "spins opposed in none of the Co1–Co5 pairs at 2.99 Å, none of the Co4–Co6 pairs at 3.00 Å, none of the Co2–Co4 pairs at 3.09 Å, all of the Co1–Co3 pairs at 3.09 Å, all of the Co5–Co6 pairs at 3.24 Å, none of the Co3–Co6 pairs at 3.39 Å, none of the Co3–Co4 pairs at 3.43 Å and none at 3.54 Å", "energy_meV_per_magnetic_atom": -72}, {"order": "spins opposed in none of the Co1–Co5 pairs at 2.99 Å, all of the Co4–Co6 pairs at 3.00 Å, all of the Co2–Co4 pairs at 3.09 Å, all of the Co1–Co3 pairs at 3.09 Å, all of the Co5–Co6 pairs at 3.24 Å, none of the Co3–Co6 pairs at 3.39 Å, all of the Co3–Co4 pairs at 3.43 Å and all at 3.54 Å", "energy_meV_per_magnetic_atom": -71}, {"order": "spins opposed in all of the Co1–Co5 pairs at 2.99 Å, none of the Co4–Co6 pairs at 3.00 Å, all of the Co2–Co4 pairs at 3.09 Å, none of the Co1–Co3 pairs at 3.09 Å, all of the Co5–Co6 pairs at 3.24 Å, all of the Co3–Co6 pairs at 3.39 Å, all of the Co3–Co4 pairs at 3.43 Å and all at 3.54 Å", "energy_meV_per_magnetic_atom": -67}, {"order": "parallel spins", "energy_meV_per_magnetic_atom": 0}]}, "structure": {"cell": {"a": 5.461, "b": 5.549, "c": 6.921, "alpha": 74.85, "beta": 73.85, "gamma": 71.9}, "sites": [["Co", "1a", 0, 0, 0], ["Co", "1a", 0.0194, -0.0139, 0.5099], ["Co", "1a", 0.3452, 0.3079, 0.6684], ["Co", "1a", 0.3737, 0.3004, 0.1727], ["Co", "1a", 0.6938, 0.6782, 0.3418], ["Co", "1a", 0.6977, 0.5971, 0.8181], ["O", "1a", 0.2639, 0.2135, 0.4644], ["O", "1a", 0.4526, 0.3922, 0.8747], ["O", "1a", 0.6628, 0.0164, 0.1656], ["O", "1a", 0.7939, 0.7439, 0.5377], ["O", "1a", 0.9989, 0.325, 0.8286], ["F", "1a", 0.0698, 0.607, 0.1677], ["F", "1a", 0.1309, 0.0667, 0.1991], ["F", "1a", 0.3279, 0.6797, 0.4973], ["F", "1a", 0.3933, 0.9169, 0.8424], ["F", "1a", 0.6088, 0.5471, 0.1368], ["F", "1a", 0.7053, 0.2911, 0.5046], ["F", "1a", 0.9262, 0.8489, 0.8141]], "relaxed_in": "r²SCAN+U (U = 2.3 eV on Co)", "starting_structure": "a calculated one from the Materials Project"}, "ground_state": {"method": "r²SCAN+U", "program": "dft", "energy_above_hull_meV_per_atom": 134}, "notes_on_the_results": {"notes": ["By their coarse meshes of k-points, the list's energies can be several meV off.", "Another structure of this formula, one from the Materials Project in space group P1 too but with its atoms arranged differently, lies 19 meV per atom below the crystal.", "Spins are parallel out to 3.19 Å, and opposed in all of the Co5–Co6 pairs at 3.21 Å and in none of the Co3–Co5 pairs at 3.25 Å.", "This is the lowest state found from 51 collinear starts. The list's distances and energies, per Co, are from rougher runs with fewer k-points, on the structure relaxed from parallel spins. With the two compared states relaxed and with the full k-points, this state lies 84 meV per Co below parallel spins. The list leaves out further states, from −70 up.", "The electrons with a U may settle in several states, and this is the lowest that a search found in this cell. A run that starts from free atoms' orbitals, with high parallel spins, ends instead in another insulating state. That lies 5 meV per atom above the lowest state that a search of the orbitals finds, with both on a starting guess that a learned potential had relaxed and DFT hadn't."]}}